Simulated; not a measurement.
{"formula": "Sc11Al2Ge8", "space_group": "I4/mmm", "property": "orbital make-up of the electronic states", "method": {"name": "r²SCAN, with Löwdin's projections of the states", "program": "our DFT code", "known_error": "In our tests on 61 crystals, our DFT code and VASP agreed within 0.05 eV on a centre and 1 point on a share nine times in ten, but another choice of orbitals often changes a share by 10 to 60% of itself, and typically moves a centre by 0.1 eV, or by 0.3 for an early metal's d and 0.7 for a metal's p."}, "notes": ["Our DFT code projects the states on free atoms' orbitals, made orthogonal by Löwdin's method, and our own script averages over energy, so counts and shares are approximate.", "A shell's centre is the mean energy of the middle 80% of its filled states, over all its element's atoms, and its marks are the means around their 10% and 90% points. Its count includes its share of the bonds, so a formally empty shell has one too.", "Energies are from the Fermi level, and states are counted down to −17 eV. A shell may have gaps between its marks, so its centre is a mean and needn't be a level. Weight in a distant band can pull a mark far out, and the centre too.", "Densities of states are of both spins, and are converged to about 5%, except beside narrow peaks and in dips. Those at the Fermi level are averaged over about 0.1 eV, so beside a steep edge they take in its tail.", "The rest of the states lies in shells that aren't named, such as most elements' outer s, or in no orbital, as between the atoms. Most metals' empty p shells aren't projected on, so their neighbours' counts and shares take in part of that weight.", "The d shell of Sc is wide enough to take in part of the neighbours' states, so its weight in the filled states and at the Fermi level can be too high."], "structure": {"cell": {"a": 10.397, "c": 15.009}, "sites": [["Sc", "4e", 0, 0, 0.3319], ["Sc", "8h", 0.1718, 0.1718, 0], ["Sc", "16n", 0, 0.2516, 0.1903], ["Sc", "16n", 0, 0.3361, 0.3977], ["Al", "8h", 0.3731, 0.3731, 0], ["Ge", "4d", 0, 0.5, 0.25], ["Ge", "4e", 0, 0, 0.12], ["Ge", "8i", 0.3522, 0, 0], ["Ge", "16m", 0.2036, 0.2036, 0.3293]], "relaxed_in": "r²SCAN", "starting_structure": "a calculated one from the Materials Project"}, "values": {"filled_shells": {"Sc 3d": {"electrons_per_atom": 1.9, "centre_eV": -1.96, "lower_mark_eV": -6.0, "upper_mark_eV": -0.4}, "Al 3p": {"electrons_per_atom": 2.4, "centre_eV": -3.2, "lower_mark_eV": -8.0, "upper_mark_eV": -0.8}, "Ge 4s": {"electrons_per_atom": 1.4, "centre_eV": -8.75, "lower_mark_eV": -10.0, "upper_mark_eV": -5.6}, "Ge 4p": {"electrons_per_atom": 3.3, "centre_eV": -2.6, "lower_mark_eV": -4.8, "upper_mark_eV": -1.2}}, "states_at_the_fermi_level_per_eV_per_atom": 0.59, "mean_states_per_eV_per_atom_in_ranges_from_the_fermi_level": {"−1.5 to 0 eV": 0.48, "−0.3 to 0 eV": 0.41, "0 to 0.3 eV": 0.63, "0 to 1.5 eV": 0.71}, "shares_at_the_fermi_level_percent": {"Sc 3d": 81, "Ge 4p": 8, "Al 3p": 4, "Ge 4s": 1, "the rest": 7}, "states_at_the_fermi_level_per_eV_per_atom_of_its_element": {"Sc 3d": 0.91, "Al 3p": 0.26, "Ge 4s": 0.009, "Ge 4p": 0.12}}, "ground_state": {"method": "r²SCAN", "program": "our DFT code", "energy_above_hull_meV_per_atom": 0, "magnetic_order": "none"}, "notes_on_the_results": {"notes": ["Within 1.5 eV of the Fermi level the density of states, per eV and atom and averaged over about 0.1 eV, is highest (0.88) at −1.35 eV. Within 1.5 eV of the Fermi level it is lowest (0.21) at −0.35 eV."]}, "run_times": {"this_property": ["Our DFT code, r²SCAN single point with density of states (42 atoms, 5×5×5 k-mesh, 9×9×9 k-mesh for the density of states): 3.2 min on 16 vCPUs (AMD EPYC)."]}}